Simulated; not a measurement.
{"film": "amorphous InGaZnO₄", "defect": "an added H₂ molecule", "series": "H₂ molecules in amorphous InGaZnO₄, from site to site", "method": "Plane-wave PAW DFT in our DFT code, at the one k-point (¼, ¼, ¼) and at the film's own fixed lattice. r²SCAN found the structures, with the middle of a smooth cutoff at 330 eV in the searches and then at 540 eV. HSE06, DD-PBE0 and HISS are single points at those structures, at 510 eV. DD-PBE0 has 1/ε∞ = 0.276 of exact exchange, by the film's calculated ε∞, and HISS is a double range-separated hybrid. An even number of electrons was relaxed without spin, and then tested for a lower magnetic state in r²SCAN, but in the hybrids only at saddles with a narrow gap. \"HSE06, relaxed\" is no single point, but has each structure converged again in HSE06. At each charge DFT relaxed starting structures about the site, and for a full shell that stayed there a learned potential proposed more. The lowest form at the site was taken, which needn't be the lowest in the cell. Where hops were searched, it then settled, step by step, into any lower minimum that it reaches with its electrons kept, either over less than 0.2 eV or, if that minimum is no hop away, by a way no higher than its lowest hop. Values are for the settled form unless they say otherwise. Only intact H₂ was searched, and a split pair may lie lower. Its turning is treated as a harmonic vibration, which is crude in a wide void. A formation energy has the Fermi level at the conduction edge, counts O from ½O₂ and H from ½H₂ at rest, and has Kumagai and Oba's correction for a charge's images. A level (q/q′) is the Fermi level at which those charges tie. Levels are counted from the same method's conduction edge in the perfect cell, with its atoms at rest, so a negative one is in the gap and a positive one in the band. That edge is at Γ, from a 2×2×2 mesh. Electrons that spread over more than a quarter of the atoms are the band's, and give no value. Atoms' shares and charges, lengths and harmonic wavenumbers are r²SCAN's. A free energy adds the ideal gas and three modes for each atom that comes or goes, and no other change in the film's vibrations or edges. To see whether the glass itself had relaxed, each full shell's form was undone, with any missing O put back in the best of up to 25 holes. A form one hop away wasn't, and may include such a gain. It's the end of one of the lowest few hops, and others may end lower. In, Ga and Zn count as bonded to O within 2.65, 2.35 and 2.5 Å, and to H within 2.45, 2.2 and 2.25. A bond to O is broken or made if it passes that by 0.15 Å on both sides. Coordinates are in Å from the O, the vacant site, the H or the middle of two H.", "film's_making": "The film is modelled by 8 cubic, periodic and stoichiometric cells of 168 atoms, with no surface and no hydrogen of their own. A learned potential cooled each from a melt, at 10 K/ps from 1,900 to 700 K, at no pressure. r²SCAN relaxed the cells to zero pressure, though a cube keeps a shear stress of about 1 GPa, and aged them: it put a vacancy (neutral, and +2) or a proton at each O, or a hydride beside each metal atom, relaxed, undid that and relaxed again, and kept any form that was over 0.04 eV lower with no O–O or metal–metal bond. A wider search can still find lower ones. A sputtered or ALD film isn't made so, and its structure may differ.", "known_errors": "At 34 sites r²SCAN's search was repeated with twice the effort and another seed. Of their 60 forms, 49 kept their energy within 0.05 eV. Seven came out lower, by up to 0.4 eV (about 30% of r²SCAN's gap), and four higher, by up to 0.75. Forms in five compositions were relaxed again in cells eight times as large, in r²SCAN at the lower cutoff and with no new search. Some bare vacancies then gave their electrons to the band, and fell by 0.4 to 1.5 eV (30% of r²SCAN's gap or more), so the small cell can hold forms that a film wouldn't. They were all three neutral ones whose filled level lay within 0.3 eV of the conduction edge, three of 13 from there to 0.7, and seven of nine at +1 within 0.6, but none of 13 deeper forms. With electrons kept at the defect, 39 levels moved by 0.05 eV (root mean square; 4% of that gap), and 81 formation energies by 0.06, but 20 others, in which more than five atoms move over 0.5 Å, by 0.18 (15%). At the same structures, 16 r²SCAN levels differed in VASP by 0.04 eV, and 40 formation energies by 0.07 (root mean squares; 3 and 5% of the gap). From each method's conduction edge, 29 levels lay on average 0.57 eV higher in r²SCAN than in the RPA with G₀W₀'s edge, and 0.40 higher in HSE06 (19 and 14% of G₀W₀'s gap). DD-PBE0's and HISS's differed from the RPA's by 2 and 5% of it (root mean squares), though their gaps are 17% wider.", "lab_check": "We found no measured energy of H₂ in such a film, so that is unchecked. In crystalline ZnO, r²SCAN's harmonic H–H stretch was 1.4% under the one that measured lines imply.", "cell": {"atoms": "In24 Ga24 Zn24 O96", "side_Å": 12.92, "film's_density_g/cm³": 5.84}, "site": "cell 8, site 85, an O that was chosen beside its cell's widest void", "cell's_gap_eV": {"r²SCAN": 1.45, "HSE06": 2.57, "DD-PBE0": 3.51, "HISS": 3.45, "HSE06, relaxed": 2.63}, "charges": [{"charge": "0", "starting_structures": "33, of which 4 went to another place or bonding", "hydrogen_is": "H₂", "hydrogen": [{"nearest_O_Å": 2.142, "other_H_Å": 0.753, "Bader_charge_e": 0.04}, {"nearest_O_Å": 2.551, "other_H_Å": 0.753, "Bader_charge_e": -0.05}], "from_the_chosen_site_Å": 2.55, "film's_change": {"furthest_move": "O by 0.15 Å"}, "atoms_within_3.5_Å_xyz": "H -0.07 -0.13 0.35; H 0.07 0.13 -0.35; Zn 2.39 -0.29 0.30; O -0.52 -0.01 2.44; In -1.79 -1.45 -1.12; O 1.84 1.67 0.96; O -2.20 0.59 -1.45; O -0.04 -1.52 -2.29; O 1.85 -2.19 0.21; O -1.33 -2.61 0.48; Zn 0.71 1.45 2.55; O -0.50 2.93 -0.83; O 2.70 0.04 -1.59; Ga 1.12 3.04 -0.05; Ga 1.12 -2.73 -1.36; Zn -1.32 2.07 -2.43", "H's_wavenumbers_cm⁻¹": [4207, 753, 564, 469, 360, 332], "formation_energy_eV": {"r²SCAN": 0.16, "HSE06": 0.28, "DD-PBE0": 0.26, "HISS": 0.2, "HSE06, relaxed": 0.28}, "to_add_for_a_free_energy_eV": {"for its H, against 0.05 bar of H₂": {"100 °C": 0.62, "250 °C": 0.84, "400 °C": 1.05}}}], "note_on_the_runs": "A run of rough relaxations has up to four, with the time of all and the steps of the longest.", "run_times": ["rough r²SCAN relaxations of a search, in our DFT code, 11 runs (168 to 170 atoms): 45 to 558 s each on 8 vCPUs (AMD EPYC).", "relaxations with a learned potential, and not DFT (170 atoms): 7 s on one shared H100.", "r²SCAN relaxation and single point, in our DFT code (170 atoms): 198 s on 8 vCPUs (AMD EPYC).", "single points in HSE06, DD-PBE0, HISS, with the search for lower states, in our DFT code, 2 runs (168 to 170 atoms): 57 to 75 s each on one H200.", "HSE06 relaxation and single point, in our DFT code, 2 runs (168 to 170 atoms): 21 to 29 s each on one H200.", "r²SCAN force constants by finite differences, in our DFT code (170 atoms): 382 s on 8 vCPUs (AMD EPYC).", "the molecule H₂ in each method, in our DFT code (2 atoms): 114 s on 8 vCPUs (AMD EPYC).", "r²SCAN relaxation and single point, in our DFT code (168 atoms): 18 s on one H100.", "single points in r²SCAN, HSE06, DD-PBE0, HISS, with the search for lower states, in our DFT code (168 atoms): 133 s on one H100.", "single points in HSE06, with the search for lower states, in our DFT code (168 atoms): 36 s on one H200."]}